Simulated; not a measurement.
{"formula": "La2AgScSe5", "space_group": "Cmc2_1", "property": "Bader charges", "method": {"name": "r²SCAN+rVV10, with Bader's analysis of the density", "program": "our DFT code", "known_error": "In our tests on over 100 crystals, our DFT code's and VASP's mean charges of an element differed by 0.01 e in the median, and by about 0.3 e at most, in perchlorates, where our DFT code's match a calculation with all the electrons."}, "notes": ["Sites are numbered by element in the order of the structure's list, and are given only where an element's atoms differ by 0.05 e or more.", "A Bader charge is not an oxidation state: in a salt it's usually smaller, and in an alloy it also counts how the atoms share the space.", "Our own script averages the atoms' charges, and gives any maximum of the density on a bond between two like atoms of a non-metal or metalloid to those atoms.", "The remaining notes are on the crystal's structure and ground state.", "r²SCAN+rVV10 puts Cu's and Ag's filled d levels too high, so such a compound's gap is typically 0.6 to 1.1 eV too narrow, and can close."], "values": {"mean_charges_e": {"Ag": 0.19, "La": 1.84, "Sc": 1.78, "Se": -1.13}, "charges_of_unlike_sites_e": {"Se1": -1.06, "Se2": -1.26, "Se3": -1.2, "Se4": -1.23, "Se5": -0.91}, "mean_basin_volumes_Å3": {"Ag": 19.9, "La": 21.7, "Sc": 11.1, "Se": 29.4}}, "structure": {"cell": {"a": 4.132, "b": 17.366, "c": 12.358}, "sites": [["Ag", "4a", 0, 0.0572, 0], ["La", "4a", 0, 0.3728, 0.1464], ["La", "4a", 0, 0.3888, 0.7671], ["Sc", "4a", 0, 0.3049, 0.4427], ["Se", "4a", 0, 0.0038, 0.6854], ["Se", "4a", 0, 0.1461, 0.4524], ["Se", "4a", 0, 0.1967, 0.0985], ["Se", "4a", 0, 0.2134, 0.7948], ["Se", "4a", 0, 0.4491, 0.3822]], "relaxed_in": "r²SCAN+rVV10", "starting_structure": "a calculated one from the Alexandria database"}, "ground_state": {"method": "r²SCAN+rVV10", "program": "our DFT code", "energy_above_hull_meV_per_atom": 44, "magnetic_order": "none"}, "run_times": {"this_property": ["Our DFT code, r²SCAN+rVV10 single point with Bader charges (18 atoms, 120 k-points): 29 s on 16 vCPUs (AMD EPYC)."]}}